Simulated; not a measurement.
{"formula": "SnGeS2", "space_group": "Pmc2_1", "property": "Seebeck coefficient against doping and temperature", "of": {"carriers": "holes"}, "method": {"name": "Boltzmann equation at a constant relaxation time, on HSE06's bands with spin–orbit coupling, as our own script fitted them to its levels and r²SCAN's", "program": "The DFT code and BoltzTraP2 26.3.1", "known_error": "In our only tests with gaps over 1 eV in r²SCAN, on three oxides and TiCoSb, whose gaps reach 2.2 eV, it fell short of all 14 measured coefficients, typically by a third. Our checks add no k-points between the lines that a note describes, so a value can occasionally be off by several times what they show, above all where many bands cross near an edge, as in a supercell."}, "notes": ["Each mass is that of one parabolic band with as many holes and the same conductivity or Seebeck coefficient.", "The values without an axis are for grains of all orientations side by side.", "While one sign of carrier conducts, the coefficient depends on how the relaxation time changes with energy, and not on its length. The second set of values has scattering in proportion to the density of states, which in doped crystals missed measurements by more, nearly always falling short, and sometimes had the wrong sign.", "Doping only moves the Fermi level in the static crystal's bands, which is crude at 10²¹ per cm³. Phonon drag and polarons are left out, and whether the crystal can be so doped or so heated isn't calculated."], "caution": "The crystal's structure or ground state is in some doubt; see the notes after the results.", "structure": {"cell": {"a": 3.777, "b": 4.446, "c": 10.802}, "sites": [["Sn", "2a", 0, 0.1217, 0], ["Ge", "2b", 0.5, 0.3877, 0.2381], ["S", "2a", 0, 0.262, 0.7571], ["S", "2b", 0.5, 0.273, 0.4552]], "relaxed_in": "r²SCAN+rVV10", "starting_structure": "a calculated one from the Open Quantum Materials Database"}, "values": {"net_doping_per_cm3": [1e+18, 1e+19, 1e+20, 1e+21], "seebeck_coefficient_microvolt_per_K": {"300 K": [405, 215, 80, 58], "600 K": [529, 335, 179, 105], "900 K": [633, 439, 262, 140]}, "seebeck_coefficient_with_scattering_by_density_of_states_microvolt_per_K": {"300 K": [354, 167, 10, 7], "600 K": [440, 244, 65, 9], "900 K": [507, 311, 125, 25]}, "seebeck_coefficient_by_axis_microvolt_per_K": {"a": {"300 K": [407, 217, 79, 54], "600 K": [526, 332, 172, 106], "900 K": [630, 434, 258, 145]}, "b": {"300 K": [405, 214, 64, 44], "600 K": [504, 309, 141, 84], "900 K": [589, 396, 217, 117]}, "c": {"300 K": [399, 211, 114, 67], "600 K": [574, 384, 240, 114], "900 K": [686, 493, 310, 146]}}, "conductivity_over_relaxation_time_1e18_per_ohm_m_s": {"300 K": [0.061, 0.6, 5.2, 28], "600 K": [0.051, 0.5, 4.3, 27], "900 K": [0.039, 0.38, 3.5, 26]}, "conductivity_over_relaxation_time_by_axis_1e18_per_ohm_m_s": {"a": {"300 K": [0.092, 0.92, 8.2, 37], "600 K": [0.077, 0.76, 6.5, 37], "900 K": [0.058, 0.57, 5.2, 37]}, "b": {"300 K": [0.059, 0.59, 4.9, 13], "600 K": [0.046, 0.45, 3.5, 13], "900 K": [0.03, 0.29, 2.5, 13]}, "c": {"300 K": [0.031, 0.3, 2.6, 33], "600 K": [0.029, 0.29, 2.9, 30], "900 K": [0.029, 0.29, 2.9, 28]}}, "undoped_seebeck_coefficient_microvolt_per_K": {"600 K": -170, "900 K": -194}, "undoped_seebeck_coefficient_with_scattering_by_density_of_states_microvolt_per_K": {"600 K": 255, "900 K": 4}, "undoped_seebeck_coefficient_by_axis_microvolt_per_K": {"a": {"600 K": 369, "900 K": 201}, "b": {"600 K": -360, "900 K": -386}, "c": {"600 K": -565, "900 K": -380}}, "undoped_conductivity_over_relaxation_time_1e18_per_ohm_m_s": {"600 K": 2.1e-05, "900 K": 0.0026}, "undoped_conductivity_over_relaxation_time_by_axis_1e18_per_ohm_m_s": {"a": {"600 K": 2.2e-05, "900 K": 0.0025}, "b": {"600 K": 2.2e-05, "900 K": 0.0026}, "c": {"600 K": 1.9e-05, "900 K": 0.0026}}, "undoped_carriers_of_each_sign_per_cm3": {"600 K": 180000000000000.0, "900 K": 2.6e+16}, "fermi_level_below_the_valence_band_top_eV": {"300 K": [-0.05, 0.01, 0.14, 0.32], "600 K": [-0.18, -0.05, 0.09, 0.3], "900 K": [-0.34, -0.16, 0.03, 0.27]}, "conductivity_mass_in_electron_masses": {"300 K": [0.46, 0.47, 0.54, 1.0], "600 K": [0.56, 0.57, 0.66, 1.0], "900 K": [0.73, 0.74, 0.8, 1.1]}, "seebeck_mass_in_electron_masses": {"300 K": [0.5, 0.51, 0.6, 1.9], "600 K": [0.66, 0.67, 0.86, 1.9], "900 K": [1.0, 1.0, 1.2, 1.9]}, "highest_power_factor_over_relaxation_time_1e10_W_per_m_K2_s": {"300 K": 9.1, "600 K": 30, "900 K": 51}, "doping_at_that_power_factor_per_cm3": {"300 K": 1e+21, "600 K": 1e+21, "900 K": 1e+21}, "seebeck_coefficient_at_that_power_factor_microvolt_per_K": {"300 K": 58, "600 K": 105, "900 K": 140}, "with_a_coefficient_of_at_least_100_microvolt_per_K": {"highest_power_factor_over_relaxation_time_1e10_W_per_m_K2_s": {"300 K": 3.3}, "doping_at_that_power_factor_per_cm3": {"300 K": 3e+19}, "seebeck_coefficient_at_that_power_factor_microvolt_per_K": {"300 K": 130}}, "gap_of_these_bands_eV": 1.28}, "ground_state": {"method": "r²SCAN+rVV10", "program": "dft", "energy_above_hull_meV_per_atom": 20, "magnetic_order": "none"}, "notes_on_the_results": {"notes": ["The bands are r²SCAN's, corrected by a fit to HSE06's own levels at 50 k-points. Near the edges the fit misses a point that is left out of it by about 4 meV, on average.", "The bands have a gap of 1.28 eV, against a gap of 1.06 eV in r²SCAN with spin–orbit coupling.", "Within 0.3 eV of their top, the valence bands have maxima at the zone-boundary point k = (0, 0.5, 0) (one valley), at a point near k = (0.06, 0.29, 0) (2 valleys, in one spin–orbit branch, 0.18 eV lower), at a point near k = (0.05, 0.29, 0) (2 valleys, in one spin–orbit branch, 0.21 eV lower) and at the zone-boundary point k = (0, 0.5, 0.5) (one valley, in one spin–orbit branch, 0.27 eV lower). Here k is in the reciprocal axes of the conventional cell. Valleys with a barrier of under 15 meV between them count as one. Where the coupling parts the spins, a valley that is named for a point may lie beside it. Where two bands cross, the interpolation can make the crossing look like a valley.", "The sums count the calculated bands' states within 1.2 eV of the band edges, with BoltzTraP2's limit on the Fermi function's argument (fd._FD_XMAX) set to 60. For the second set, our script finds the mean squared velocity at each energy in bins of 0.005 meV, on up to eight randomly shifted k-meshes.", "BoltzTraP2 interpolated the bands from 1,086 k-points that symmetry leaves distinct, and misses further points near the edges by about 1 meV. The crystal's lattice planes lie up to 10.8 Å apart, so each k-point near a band edge was put on a line of 12 across the zone, at right angles to those planes. As a check, the sums were repeated with lines of half as many, and with a Fourier series that is smoother from one line to the next, each time with other random shifts. That changes the given tables of Seebeck coefficients and conductivities by 2% or less, with a coefficient's size taken as at least 86 μV/K and at most 500.", "The undoped values hang on the gap, and the coefficient above all on the assumption that electrons and holes have the same relaxation time. At 600 and 900 K the two sets disagree even in its sign, so the bands alone don't settle it. At 600 and 900 K they hold only for a perfect crystal, since a real one's defects can outnumber so few carriers. At 300 K so few carriers cross the gap that they aren't given.", "The highest power factor is sought among the dopings of 10¹⁷ to 10²¹ per cm³ that give the coefficient the carriers' own sign, and leave the Fermi level within 0.5 eV of the gap. At 300, 600 and 900 K it is still rising at one of those limits. At 300 K its coefficient is under 100 μV/K in size, so the carriers' own conduction of heat would leave a poor thermoelectric.", "The remaining notes are on the crystal's structure and ground state.", "At its size, the gap in r²SCAN+rVV10 is typically 20 to 40% too narrow, by our tests, and can be under half the real one."]}, "run_times": {"this_property": ["r²SCAN single point, 2 runs (8 atoms): 8 s (60 k-points) and 15 s (210 k-points) on 4 vCPUs (AMD EPYC).", "r²SCAN single point with band energies, 3 runs (8 atoms, 60 k-points): from 8 s (bands at 7 k-points) to 18 s (bands at 86 k-points) on 4 vCPUs (AMD EPYC), summing to 37 s.", "r²SCAN+SOC single point with band energies, 7 runs (8 atoms, 60 k-points): from 5 s (bands at 12 k-points) to 34 s (bands at 105 k-points) on 16 vCPUs, summing to 2.1 min.", "r²SCAN+SOC single point with band energies, 2 runs (8 atoms, 60 k-points): 17 s (bands at 4 k-points) and 22 s (bands at 9 k-points) on 4 vCPUs (AMD EPYC).", "Gaussian-process model of a hybrid's correction to the bands, 3 runs: 2 to 4 s each on 4 vCPUs (AMD EPYC), summing to 8 s.", "HSE06+SOC single point with band energies, 2 runs (8 atoms, 30 k-points, light settings): 59 s (bands at 17 k-points) and 90 s (bands at 21 k-points) on 16 vCPUs (AMD EPYC).", "r²SCAN+SOC single point with band energies, 4 runs (8 atoms, 60 k-points, bands at 160 k-points): 88 s to 1.7 min each on 16 vCPUs (Intel Xeon), summing to 6.3 min.", "BoltzTraP2, band interpolation and Boltzmann transport, 3 runs (8 atoms, 16 bands): from 55 s to 65 s (both of those: 1,086 irreducible k-points) on 4 vCPUs (AMD EPYC), summing to 3.0 min.", "BoltzTraP2, band interpolation and search for valleys (8 atoms, 16 bands, 452 irreducible k-points): 19 s on 4 vCPUs (AMD EPYC).", "Together these used 3.2 vCPU-hours."]}}